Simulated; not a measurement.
{"formula": "Ba2GeSi3O10", "space_group": "P2_1", "property": "dielectric response", "method": {"name": "r²SCAN perturbation theory, at 0 K", "program": "dft", "known_error": "In our tests against measurements, in r²SCAN, electronic permittivities of main-group and closed-shell compounds were typically 4% too high (65 crystals), and static ones under 20 were 4% off (85, mostly measured at room temperature)."}, "notes": ["The indices and the reflectance, at normal incidence, hold well below the gap and above the vibrations, and the polarisability is by Clausius and Mossotti's relation. A single permittivity is a mean over directions, and the single index and the reflectance follow from the mean electronic permittivity. The principal indices are listed lowest first, and the birefringence is their spread.", "Tensors have x along a and y in the plane of a and b, and a Born tensor is that of the atom at its site's listed position, with a row for each direction of the field. An element's sites are numbered in the structure's order.", "The listed frequencies are harmonic, at Γ and transverse, with each degenerate set given once. Stability away from Γ wasn't calculated.", "The static permittivity is for a cell that keeps its shape, so it leaves out any part from a piezoelectric strain.", "The remaining notes are on the crystal's structure and ground state.", "The gap in r²SCAN is typically 20 to 30% too narrow, by our tests."], "structure": {"cell": {"a": 4.652, "b": 13.674, "c": 7.772, "beta": 90.14}, "sites": [["Ba", "2a", 0.0354, 0, 0.0022], ["Ba", "2a", 0.4606, 0.9133, 0.4984], ["Ge", "2a", 0.3893, 0.6405, 0.2963], ["Si", "2a", 0.1136, 0.277, 0.8048], ["Si", "2a", 0.1163, 0.2742, 0.204], ["Si", "2a", 0.3828, 0.641, 0.7064], ["O", "2a", 0.0064, 0.8693, 0.7071], ["O", "2a", 0.0238, 0.8714, 0.2782], ["O", "2a", 0.0751, 0.6759, 0.1862], ["O", "2a", 0.0935, 0.6781, 0.8073], ["O", "2a", 0.2105, 0.2987, 0.0046], ["O", "2a", 0.2808, 0.6159, 0.5088], ["O", "2a", 0.407, 0.237, 0.3045], ["O", "2a", 0.4041, 0.248, 0.6961], ["O", "2a", 0.4826, 0.0355, 0.7904], ["O", "2a", 0.493, 0.0454, 0.2066]], "relaxed_in": "r²SCAN", "starting_structure": "a calculated one from the Materials Project"}, "values": {"static_permittivity": 8.04, "electronic_permittivity": 2.7, "ionic_permittivity": 5.34, "refractive_index": 1.64, "principal_refractive_indices": [1.624, 1.646, 1.657], "birefringence": 0.034, "reflectance_below_the_gap": 0.059, "electronic_polarisability_Å3_per_formula_unit": 21.3, "static_permittivity_tensor": [[8.72, 0, 0.07], [0, 6.73, 0], [0.07, 0, 8.67]], "electronic_permittivity_tensor": [[2.64, 0, 0], [0, 2.75, 0], [0, 0, 2.71]], "born_charges_e": [{"site": "Ba1", "mean": 2.64, "tensor": [[2.53, 0.01, -0.03], [0.2, 2.65, -0.11], [-0.03, -0.04, 2.75]]}, {"site": "Ba2", "mean": 2.63, "tensor": [[2.49, 0.02, 0.05], [0.16, 2.67, 0.13], [0.02, 0.07, 2.74]]}, {"site": "Ge", "mean": 3.12, "tensor": [[3.06, 0.08, 0.23], [-0.12, 3.16, -0.02], [-0.01, -0.07, 3.14]]}, {"site": "Si1", "mean": 3.12, "tensor": [[3.08, 0.29, -0.42], [-0.25, 3.16, 0.1], [0.05, 0.15, 3.11]]}, {"site": "Si2", "mean": 3.14, "tensor": [[3.04, 0.11, 0.3], [-0.13, 3.19, 0.04], [-0.08, -0.11, 3.19]]}, {"site": "Si3", "mean": 3.12, "tensor": [[2.99, 0.08, -0.3], [-0.13, 3.12, -0.02], [0.16, 0.15, 3.25]]}, {"site": "O1", "mean": -1.75, "tensor": [[-1.65, -0.15, 0.13], [-0.28, -1.87, 0.15], [0.21, 0.18, -1.74]]}, {"site": "O2", "mean": -1.78, "tensor": [[-1.64, -0.19, -0.16], [-0.35, -1.95, -0.06], [-0.24, -0.11, -1.76]]}, {"site": "O3", "mean": -1.79, "tensor": [[-2.11, 0.82, -0.33], [0.58, -1.99, -0.04], [-0.44, 0.09, -1.27]]}, {"site": "O4", "mean": -1.8, "tensor": [[-2.11, 0.78, 0.36], [0.63, -1.93, 0.02], [0.44, -0.1, -1.35]]}, {"site": "O5", "mean": -1.82, "tensor": [[-1.12, 0, -0.02], [0.04, -1.38, -0.04], [-0.01, 0, -2.96]]}, {"site": "O6", "mean": -1.79, "tensor": [[-1.08, 0.03, 0.04], [0.05, -1.33, -0.03], [-0.07, -0.07, -2.96]]}, {"site": "O7", "mean": -1.78, "tensor": [[-2.11, 0.76, -0.37], [0.63, -1.93, -0.02], [-0.44, 0.09, -1.31]]}, {"site": "O8", "mean": -1.79, "tensor": [[-2.13, 0.61, 0.49], [0.59, -1.93, -0.01], [0.45, -0.02, -1.32]]}, {"site": "O9", "mean": -1.69, "tensor": [[-1.59, -0.16, 0.15], [-0.25, -1.77, 0.06], [0.2, 0.13, -1.71]]}, {"site": "O10", "mean": -1.77, "tensor": [[-1.65, -0.16, -0.13], [-0.28, -1.85, -0.14], [-0.23, -0.21, -1.79]]}], "infrared_active_frequencies_cm-1": [45, 53, 57, 63, 64, 69, 69, 88, 88, 89, 98, 105, 108, 110, 112, 120, 121, 123, 131, 137, 137, 162, 169, 171, 172, 187, 191, 191, 209, 221, 222, 233, 241, 250, 251, 283, 287, 291, 297, 305, 309, 317, 320, 321, 330, 351, 358, 388, 389, 406, 410, 420, 420, 437, 437, 459, 459, 460, 462, 499, 508, 521, 523, 555, 556, 628, 635, 671, 673, 716, 725, 777, 779, 837, 845, 915, 915, 934, 936, 974, 979, 981, 981, 1014, 1019, 1030, 1039, 1049, 1052, 1070, 1075, 1087, 1142], "permittivity_that_each_adds": [0.0, 0.0, 0.0, 0.06, 0.0, 0.02, 0.0, 0.0, 0.68, 0.86, 0.01, 0.0, 0.37, 0.2, 0.11, 0.05, 0.06, 0.14, 0.59, 0.01, 0.03, 0.0, 0.15, 0.12, 0.0, 0.01, 0.06, 0.0, 0.04, 0.01, 0.01, 0.07, 0.01, 0.0, 0.2, 0.0, 0.06, 0.11, 0.0, 0.05, 0.01, 0.0, 0.0, 0.05, 0.02, 0.0, 0.05, 0.11, 0.0, 0.02, 0.01, 0.0, 0.06, 0.08, 0.0, 0.0, 0.1, 0.01, 0.0, 0.05, 0.0, 0.0, 0.08, 0.0, 0.01, 0.03, 0.0, 0.01, 0.02, 0.01, 0.0, 0.01, 0.01, 0.02, 0.02, 0.06, 0.0, 0.01, 0.1, 0.01, 0.0, 0.0, 0.08, 0.03, 0.0, 0.02, 0.01, 0.02, 0.01, 0.05, 0.02, 0.03, 0.0], "other_optical_frequencies_cm-1": [], "highest_polar_longitudinal_frequency_cm-1": 1144}, "ground_state": {"method": "r²SCAN", "program": "dft", "energy_above_hull_meV_per_atom": 17, "magnetic_order": "none"}, "notes_on_the_results": {"notes": ["Of the 5.34 that the ions add to the mean permittivity, 0.86 comes from the vibration at 89 cm⁻¹ (kinetic energy 64% Ba and 19% O), 0.68 from that at 88 cm⁻¹ (72% Ba and 15% O) and 0.59 from that at 131 cm⁻¹ (55% O, 32% Ba and 11% Si). The polar vibrations' mean frequency, weighted by what each adds and taken over inverse squares, is 126 cm⁻¹. That leaves out those under 88 cm⁻¹, which together add only 0.08.", "The lowest optical vibration's kinetic energy is 60% O, 19% Ge and 15% Si, and the highest one's 61% O and 38% Si."]}, "run_times": {"this_property": ["r²SCAN DFPT Γ-point phonons, permittivity and Born charges with their ground state (32 atoms, 20 k-points, further k-points of its own for the field's response): 71 s on 16 vCPUs (AMD EPYC)."]}}